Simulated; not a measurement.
{"formula": "HoPt", "space_group": "Pnma", "property": "plasma frequency and Fermi velocity", "method": {"name": "r²SCAN", "program": "Our DFT code and BoltzTraP2 26.3.1", "known_error": "In our tests on 28 metals, its plasma frequencies missed the measured ones by 13% in the median and were mostly too high, most of all in the magnets Fe and FeSn, at 1.7 and 2.6 times the measured."}, "notes": ["BoltzTraP2 interpolated the bands from 520 irreducible k-points. The sums over the Fermi surface are at 300 K, without spin–orbit coupling. The plasma frequency is Drude's, unscreened. All electrons are taken to have one mean free path λ, which isn't calculated. Correlations that make electrons heavier are left out.", "The remaining notes are on the crystal's structure and ground state.", "Ho is calculated as trivalent, with its 4f electrons held in the core, so their moment and levels are left out. Its PAW file is pslibrary's, regenerated with an added f projector that was set by agreement with VASP.", "The ground state's values with spin–orbit coupling are our DFT code's without it, plus the changes that VASP finds in r²SCAN, since our DFT code can't add it with our PAW files that hold 4f electrons in the core."], "caution": "The crystal's structure or ground state is in some doubt; see the notes after the results.", "structure": {"cell": {"a": 6.969, "b": 4.472, "c": 5.507}, "sites": [["Ho", "4c", 0.1829, 0.25, 0.1417], ["Pt", "4c", 0.0436, 0.25, 0.6562]], "relaxed_in": "r²SCAN", "starting_structure": "a calculated one from the Materials Project"}, "values": {"plasma_frequency_eV": 4.05, "rms_fermi_velocity_1e5_m_per_s": 5.11, "resistivity_times_mean_free_path_1e-16_ohm_m2": 16.2, "lowest_plasma_frequency_eV": 3.35, "highest_plasma_frequency_eV": 4.51, "resistivity_times_mean_free_path_along_best_axis_1e-16_ohm_m2": 13.2, "resistivity_times_mean_free_path_along_worst_axis_1e-16_ohm_m2": 23.3}, "ground_state": {"method": "r²SCAN", "program": "our DFT code", "energy_above_hull_meV_per_atom": 0, "magnetic_order_without_4f_moments": "none"}, "notes_on_the_results": {"notes": ["The plasma frequency is 4.51 eV along b, 4.20 along a and 3.35 along c, with a root mean square of 4.05. On their own k-mesh, these sums have 0.52 states per eV and atom at the Fermi level.", "The resistivity times λ is 13.2 × 10⁻¹⁶ Ω m² along b, 15.0 along a and 23.3 along c, with a harmonic mean of 16.2.", "The remaining notes are on the crystal's structure and ground state.", "Only estimates put some other structures of this formula higher, so one may still be lower. They rest partly on a stored DFT result in VASP's r²SCAN, shifted by a fit to the scale of our DFT code's r²SCAN, and partly on a structure that a learned potential relaxed, and DFT didn't."]}, "run_times": {"this_property": ["Our DFT code, r²SCAN single point with band energies (8 atoms, 240 k-points, bands at 84 k-points): 20 s on 4 vCPUs (AMD EPYC).", "Our DFT code, r²SCAN single point with band energies, 4 runs (8 atoms, 240 k-points): from 7 s (bands at 210 k-points) to 15 s (bands at 520 k-points) on 16 vCPUs (AMD EPYC), summing to 50 s.", "BoltzTraP2, band interpolation and Boltzmann transport, 3 runs (8 atoms, 4 bands): from 4 s (210 irreducible k-points) to 5 s (84 irreducible k-points) on 4 vCPUs (AMD EPYC), summing to 13 s.", "Together these used 16 vCPU-minutes."]}}